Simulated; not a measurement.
{"material": "amorphous Zn₆₇Ge₂₈Al₅ oxide", "nominal_atomic_percent": {"Al": 2.17, "Ge": 12.15, "O": 56.62, "Zn": 29.07}, "how_its_cells_were_made": "The learned potential PET-MAD-S 1.6 cooled 6 melts of about 98 atoms (starting temperature 3100 to 3500 K) at 67 to 76 K/ps, with its pressure corrected to DFT's, to 45% of their starting temperature, and then to 300 K in a few ps. VASP, in r²SCAN+rVV10 without spin, then relaxed each glass's atoms and volume at 0 K. Springs kept the hot anions from pairing. So fast a quench leaves more disorder than a real glass has, and the composition may really crystallise or unmix.", "cell": "Number 2 of 6. One cell's values scatter about the glass's.", "atoms_in_the_cell": {"Al": 2, "Ge": 12, "O": 56, "Zn": 29}, "structure": {"method": "A learned potential's quench, last relaxed in r²SCAN+rVV10 by our DFT code.", "cubic_cell_side_angstrom": 10.707, "positions_angstrom": {"Al": [[1.91, 8.72, 6.34], [9.45, 9.71, 9.47]], "Ge": [[8.95, 4.19, 9.99], [6.32, 3.66, 1.02], [9.89, 6.12, 4.77], [8.98, 2.08, 8.01], [4.36, 8.76, 1.37], [3.17, 2.44, 4.79], [1.26, 7.83, 3.17], [3.26, 4.67, 7.35], [7.23, 7.84, 8.77], [7.58, 8.82, 1.22], [2.8, 7.36, 8.92], [4.12, 10.42, 9.34]], "O": [[7.86, 7.16, 1.82], [9.52, 4.14, 1.02], [5.77, 7.14, 4.08], [8.26, 9.57, 2.79], [7.0, 2.06, 1.06], [6.4, 4.48, 2.55], [3.52, 9.81, 0.28], [9.04, 8.13, 8.79], [7.18, 4.58, 10.45], [1.89, 1.53, 1.45], [6.68, 4.42, 5.72], [1.33, 10.28, 6.87], [1.49, 7.58, 7.71], [4.75, 0.3, 7.64], [5.7, 0.26, 9.96], [3.14, 3.63, 3.5], [4.59, 7.02, 1.21], [10.35, 2.31, 6.91], [2.57, 3.03, 6.39], [6.36, 10.04, 5.01], [2.07, 1.12, 4.48], [9.65, 5.77, 6.61], [9.63, 0.18, 4.9], [4.49, 1.3, 2.49], [0.65, 5.05, 5.03], [1.03, 8.22, 4.9], [10.07, 5.47, 9.51], [8.92, 0.29, 8.39], [4.76, 1.95, 5.3], [7.39, 1.67, 7.1], [10.64, 6.67, 3.03], [3.58, 8.57, 5.88], [2.85, 1.0, 9.23], [4.66, 3.64, 7.93], [0.35, 9.97, 10.04], [8.97, 7.69, 4.91], [1.86, 4.32, 0.95], [2.04, 6.87, 10.4], [4.7, 3.86, 0.39], [7.45, 1.8, 4.06], [3.75, 8.8, 8.63], [5.95, 9.46, 1.77], [1.66, 4.65, 8.11], [3.43, 9.19, 2.82], [9.52, 2.42, 9.78], [6.69, 9.05, 7.65], [3.9, 6.01, 8.51], [8.43, 10.02, 0.18], [2.65, 6.72, 3.09], [0.65, 9.32, 2.49], [10.0, 1.32, 1.78], [6.76, 6.26, 8.2], [6.71, 8.1, 10.4], [8.82, 5.05, 3.86], [3.61, 5.48, 5.82], [8.32, 3.78, 8.25]], "Zn": [[2.97, 5.89, 1.2], [8.83, 0.81, 3.14], [1.19, 5.03, 10.0], [2.33, 5.19, 4.26], [7.88, 5.21, 7.0], [4.03, 7.96, 4.18], [5.71, 0.87, 3.92], [3.3, 2.9, 1.51], [5.58, 0.7, 1.08], [0.51, 0.89, 5.72], [7.28, 8.46, 4.25], [5.43, 5.73, 5.3], [0.33, 4.14, 6.72], [9.19, 5.74, 2.02], [7.86, 0.47, 5.61], [6.77, 0.2, 8.34], [5.94, 2.85, 6.57], [1.32, 0.02, 8.67], [5.13, 9.48, 6.48], [9.9, 9.18, 4.04], [0.66, 0.02, 1.08], [6.14, 6.37, 2.27], [2.73, 0.33, 2.76], [0.42, 2.94, 1.44], [7.52, 3.69, 4.03], [8.65, 1.3, 0.43], [5.54, 5.0, 9.24], [10.36, 6.83, 8.09], [3.57, 1.84, 7.64]]}}, "density": {"method": "The volume that VASP's r²SCAN+rVV10 gave after the learned potential's quench.", "known_error": "It was 4% from the measured density (root mean square) in 45 oxide glasses and dense films.", "g_per_cm3": 5.03}, "thermal_conductivity": {"method": "Calculated by the harmonic theory of Allen and Feldman, in r²SCAN+rVV10 without spin, by our plane-wave PAW DFT code. That relaxed the cell's atoms again at its volume, to 0.003 eV/Å, and found its force constants by perturbation theory, at 500 eV and Γ. They were interpolated to 4×4×4 wavevectors, with the long-ranged forces of the Born charges. A mode's diffusivity sums its couplings to the others by the heat flux, and we gave that sum's delta function a Gaussian's standard deviation of 1 meV, which is four spacings of the lower half of the modes. The modes have Bose–Einstein statistics, and the structure is frozen at every temperature. Anharmonicity, the long free paths of sound waves, any electrons' heat and a film's interfaces are left out.", "known_error": "It usually reads low, and it failed its check on films. For about 55 bulk oxide glasses at room temperature, it gave a median 0.8 of the measured value, and 0.65 to 1.1 for eight in ten. About a quarter of those were measured as diffusivities, which we multiplied by our own heat capacities. For 19 oxide and nitride films the median was 0.8 too, but that range was 0.5 to 1.6, and it predicted the changes between one laboratory's films no better than assuming none. In–Zn and In–Ga–Zn oxides read 0.45 to 0.75, and no oxide of Hf or Zr could be checked. Other temperatures are nearly unchecked, and the cold values can be much lower still, as Si₃N₄'s was at 100 K.", "at_300_k_w_per_m_k": 0.721, "along_x_y_and_z_at_300_k_w_per_m_k": [0.715, 0.75, 0.698], "by_temperature_w_per_m_k": {"100 K": 0.446, "150 K": 0.562, "200 K": 0.636, "250 K": 0.686, "300 K": 0.721, "400 K": 0.765, "500 K": 0.789, "600 K": 0.804}}, "dielectric_response": {"method": "Perturbation theory in r²SCAN+rVV10 by our DFT code, on a shifted 2×2×2 mesh, with the ions' part from the harmonic modes at Γ. One soft mode can dominate that part in a cell.", "known_error": "These weren't themselves checked against measurements. In 356 oxide cells both constants were a median 2% above those of a method in VASP, whose static constant erred by about 25% against measured oxides. That one was 1.6 to 1.8 times too high for five of nine films with much La or Zr, and only 0.4 to 0.6 of the four highest measured constants, those of Nb₂O₅, SrTa₂O₆, LaLuO₃ and a bismuth borate.", "electronic_dielectric_constant": 3.6, "static_dielectric_constant": 10.5, "mean_born_charges_e": {"Al": 2.74, "Ge": 3.4, "O": -1.92, "Zn": 2.11}}, "run_times": ["r²SCAN+rVV10 relaxation, perturbation theory with a field and Allen–Feldman sums in our DFT code (99 atoms): 596 s on 16 vCPUs (AMD EPYC)."]}